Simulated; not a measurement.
{"formula": "K3Zn2F7", "space_group": "I4/mmm", "property": "elastic stiffness", "method": {"name": "r²SCAN, from the stresses under strains of about 1% with the atoms relaxed, at 0 K", "program": "dft", "known_error": "In our tests of r²SCAN on semiconductors and insulators without moments, the bulk modulus was typically 6% from the measured one (167 crystals), and the shear modulus 4%, mostly too high (57)."}, "notes": ["The constants are the independent ones, in Voigt's notation, with x along a and y in the plane of a and b.", "The first three moduli are a polycrystal's, as Hill's means of Reuss's and Voigt's bounds, and they give the sound speeds and the Debye temperature. The hydrostatic bulk modulus is a single crystal's, in the limit of zero pressure. The minimum conductivity is Cahill's estimate of what vibrations alone would carry in the same solid fully disordered, at high temperature, and isn't the crystal's.", "An elastically stable crystal can still have unstable vibrations.", "The remaining notes are on the crystal's structure and ground state.", "The gap of a halide in r²SCAN is typically 25 to 35% too narrow, by our tests."], "values": {"bulk_modulus_GPa": 62.9, "shear_modulus_GPa": 28.2, "young_modulus_GPa": 73.6, "poisson_ratio": 0.3, "elastically_stable": true, "elastic_constants_GPa": {"C11": 113, "C12": 36.7, "C13": 40.3, "C33": 107, "C44": 21.7, "C66": 29.9}, "density_g_per_cm3": 3.66, "hydrostatic_bulk_modulus_GPa": 62.9, "bulk_modulus_bounds_GPa": [62.9, 62.9], "shear_modulus_bounds_GPa": [27.5, 29.0], "universal_anisotropy_index": 0.27, "bulk_over_shear_modulus": 2.23, "young_moduli_along_x_y_z_GPa": [92.6, 92.6, 84.8], "linear_compressibilities_along_x_y_z_per_TPa": [5.23, 5.23, 5.42], "longitudinal_sound_speed_km_per_s": 5.24, "transverse_sound_speed_km_per_s": 2.78, "mean_sound_speed_km_per_s": 3.1, "debye_temperature_K": 380, "minimum_lattice_thermal_conductivity_W_per_m_K": 1.0}, "structure": {"cell": {"a": 4.05, "c": 21.085}, "sites": [["K", "2a", 0, 0, 0], ["K", "4e", 0, 0, 0.1844], ["Zn", "4e", 0, 0, 0.4035], ["F", "2b", 0, 0, 0.5], ["F", "4e", 0, 0, 0.3083], ["F", "8g", 0, 0.5, 0.0949]], "relaxed_in": "r²SCAN", "starting_structure": "a measured one from the Crystallography Open Database"}, "ground_state": {"method": "r²SCAN", "program": "dft", "energy_above_hull_meV_per_atom": 0, "magnetic_order": "none"}, "run_times": {"this_property": ["r²SCAN relaxation in a fixed cell for the elastic constants, 2 runs (12 atoms, 100 k-points, 4 steps): 8 to 10 s each on 16 vCPUs (AMD EPYC).", "r²SCAN relaxation in a fixed cell for the elastic constants, 3 runs (12 atoms, 100 k-points): from 10 s (3 steps) to 18 s (4 steps) on 4 vCPUs (AMD EPYC), summing to 45 s.", "Together these used 7.8 vCPU-minutes."]}}